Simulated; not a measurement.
{"formula": "YRu2B2", "space_group": "I4/mmm", "property": "Bader charges", "method": {"name": "r²SCAN, with Bader's analysis of the density", "program": "our DFT code", "known_error": "In our tests on over 100 crystals, our DFT code's and VASP's mean charges of an element differed by 0.01 e in the median, and by about 0.3 e at most, in perchlorates, where our DFT code's match a calculation with all the electrons."}, "notes": ["A Bader charge is not an oxidation state: in a salt it's usually smaller, and in an alloy it also counts how the atoms share the space.", "Our own script averages the atoms' charges, and gives any maximum of the density on a bond between two like atoms of a non-metal or metalloid to those atoms.", "Electrons between the atoms, as in an electride, count as an atom's unless the density has a maximum there."], "values": {"mean_charges_e": {"Y": 1.83, "Ru": -0.58, "B": -0.34}, "mean_basin_volumes_Å3": {"Y": 15.2, "Ru": 18.2, "B": 11.1}}, "structure": {"cell": {"a": 3.987, "c": 9.27}, "sites": [["Y", "2a", 0, 0, 0], ["Ru", "4d", 0, 0.5, 0.25], ["B", "4e", 0, 0, 0.3208]], "relaxed_in": "r²SCAN", "starting_structure": "a calculated one from the Alexandria database"}, "ground_state": {"method": "r²SCAN", "program": "our DFT code", "energy_above_hull_meV_per_atom": 63, "magnetic_order": "none"}, "notes_on_the_results": {"notes": ["The remaining notes are on the crystal's structure and ground state.", "The crystal lies 63 meV per atom above another structure of this formula, one built by analogy with a form of GdRu₂B₂, in space group Fddd."]}, "run_times": {"this_property": ["Our DFT code, r²SCAN single point with Bader charges (5 atoms, 1,200 k-points): 20 s on 4 vCPUs (Intel Xeon)."]}}